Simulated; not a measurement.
{"formula": "PtBi2", "space_group": "Pa-3", "property": "Seebeck coefficient against doping and temperature", "of": {"carriers": "holes"}, "method": {"name": "Boltzmann equation at a constant relaxation time, on r²SCAN's bands with spin–orbit coupling and without rVV10", "program": "The DFT code and BoltzTraP2 26.3.1", "known_error": "In our tests on six undoped semimetals at 300 K, it had the wrong sign in four, and missed the measured coefficients by 9 to 177 μV/K. In later tests with the DFT code on ScAs and WSi₂, whose bands overlap by over 1 eV, it had the right signs, and missed their small coefficients by up to 7 μV/K. Our only test on a doped crystal whose bands overlap by over 0.1 eV in r²SCAN was Cu₃SbSe₄, which is really a semiconductor, and there it missed measured coefficients by up to 340 μV/K."}, "notes": ["BoltzTraP2 interpolated the bands from 568 k-points that symmetry leaves distinct, and misses further points near the edges by about 2 meV.", "Each mass is that of one parabolic band with as many holes and the same conductivity or Seebeck coefficient. Those are of the holes alone, and count the undoped crystal's own among them.", "While one sign of carrier conducts, the coefficient depends on how the relaxation time changes with energy, and not on its length. The second set of values has scattering in proportion to the density of states, which in doped crystals missed measurements by more, nearly always falling short, and sometimes had the wrong sign. Among undoped semimetals it had the measured sign in CoSi, NbP, NbAs, TaAs and ScAs, but on r²SCAN's bands not in Fe₂VAl.", "Doping only moves the Fermi level in the static crystal's bands, which is crude at 10²¹ per cm³. Phonon drag and polarons are left out, and whether the crystal can be so doped or so heated isn't calculated.", "The remaining notes are on the crystal's structure and ground state.", "A real form can lie above another if it is made at high pressure or temperature. DFT can also misrank two forms, as r²SCAN puts rutile above anatase, and hcp Co above bcc."], "caution": "Some of these results are doubtful; see the notes after them.", "values": {"net_doping_per_cm3": [1e+18, 1e+19, 1e+20, 1e+21], "seebeck_coefficient_microvolt_per_K": {"300 K": [9, 9, 11, 24], "600 K": [12, 12, 15, 30], "900 K": [3, 3, 6, 23]}, "seebeck_coefficient_with_scattering_by_density_of_states_microvolt_per_K": {"300 K": [-9, -9, -11, -26], "600 K": [-20, -20, -22, -32], "900 K": [-25, -26, -27, -36]}, "conductivity_over_relaxation_time_1e18_per_ohm_m_s": {"300 K": [91, 91, 93, 120], "600 K": [97, 97, 98, 120], "900 K": [110, 110, 110, 120]}, "undoped_seebeck_coefficient_microvolt_per_K": {"300 K": 9, "600 K": 12, "900 K": 3}, "undoped_seebeck_coefficient_with_scattering_by_density_of_states_microvolt_per_K": {"300 K": -9, "600 K": -20, "900 K": -25}, "undoped_conductivity_over_relaxation_time_1e18_per_ohm_m_s": {"300 K": 91, "600 K": 97, "900 K": 110}, "undoped_carriers_of_each_sign_per_cm3": {"300 K": 3.6e+20, "600 K": 4.5e+20, "900 K": 5.9e+20}, "fermi_level_below_the_valence_band_top_eV": {"300 K": [0.21, 0.21, 0.23, 0.32], "600 K": [0.2, 0.2, 0.21, 0.3], "900 K": [0.19, 0.19, 0.2, 0.28]}, "conductivity_mass_in_electron_masses": {"300 K": [0.19, 0.19, 0.2, 0.3], "600 K": [0.23, 0.23, 0.24, 0.34], "900 K": [0.31, 0.31, 0.32, 0.41]}, "seebeck_mass_in_electron_masses": {"300 K": [0.87, 0.88, 0.91, 1.4], "600 K": [0.99, 1.0, 1.0, 1.2], "900 K": [1.1, 1.1, 1.1, 1.1]}, "highest_power_factor_over_relaxation_time_1e10_W_per_m_K2_s": {"300 K": 6.6, "600 K": 10, "900 K": 6.3}, "doping_at_that_power_factor_per_cm3": {"300 K": 1e+21, "600 K": 1e+21, "900 K": 1e+21}, "seebeck_coefficient_at_that_power_factor_microvolt_per_K": {"300 K": 24, "600 K": 30, "900 K": 23}, "overlap_of_these_bands_eV": 0.47}, "structure": {"cell": {"a": 6.734}, "sites": [["Pt", "4a", 0, 0, 0], ["Bi", "8c", 0.3709, 0.3709, 0.3709]], "relaxed_in": "r²SCAN+rVV10", "starting_structure": "a measured one from the Crystallography Open Database"}, "ground_state": {"method": "r²SCAN+rVV10", "program": "dft", "energy_above_hull_meV_per_atom": 7, "magnetic_order": "none"}, "notes_on_the_results": {"notes": ["The undoped crystal's own electrons and holes change the coefficient by 10 μV/K or more up to 10²¹ per cm³ at 300 K, up to 10²¹ at 600 K and up to 10²¹ at 900 K, and the second set's often at heavier doping and lower temperature too. Those values hang on the overlap, and on giving electrons and holes the same relaxation time. HSE06 gives these bands no gap.", "The bands have an overlap of 0.47 eV, against an overlap of 0.65 eV without spin–orbit coupling. A narrow gap or an overlap can change much with the method, and these results with it.", "Within 0.3 eV of their top, the valence bands have maxima at a point near k = (0.38, 0, 0.35) (12 valleys). Here k is in the reciprocal axes of the conventional cell. Valleys with a barrier of under 15 meV between them count as one.", "If the real crystal has a gap, even HSE06 may leave it too narrow or closed, since the structure was relaxed without one, which can move the bonds that set it.", "The undoped values hang on the overlap, and the coefficient above all on the assumption that electrons and holes have the same relaxation time. At 300, 600 and 900 K the two sets disagree even in its sign, so the bands alone don't settle it.", "The highest power factor is sought among the dopings of 10¹⁷ to 10²¹ per cm³ that give the coefficient the carriers' own sign, and leave the Fermi level within 0.5 eV of the overlap. At 300, 600 and 900 K it is still rising at one of those limits. At 300, 600 and 900 K its coefficient is under 100 μV/K in size, so the carriers' own conduction of heat would leave a poor thermoelectric.", "The remaining notes are on the crystal's structure and ground state.", "The crystal lies 7 meV per atom above another structure of this formula, one from the Materials Project in space group Pbca.", "Spin–orbit coupling takes the ground state's density of states at the Fermi level from 0.27 to 0.20 per eV per atom."]}, "run_times": {"this_property": ["r²SCAN single point, 2 runs (12 atoms): 7 s (32 k-points) and 18 s (432 k-points) on 4 vCPUs (AMD EPYC).", "r²SCAN single point with band energies, 2 runs (12 atoms, 128 k-points): 10 s (bands at 58 k-points) and 15 s (bands at 165 k-points) on 16 vCPUs (AMD EPYC).", "r²SCAN single point with band energies, 2 runs (12 atoms, 128 k-points, bands at 27 k-points): 17 to 20 s each on 4 vCPUs (AMD EPYC).", "r²SCAN+SOC single point with band energies, 6 runs (12 atoms, 250 k-points): from 29 s (bands at 15 k-points) to 98 s (bands at 126 k-points) on 16 vCPUs, summing to 6.1 min.", "BoltzTraP2, band interpolation and Boltzmann transport (12 atoms, 12 bands, 568 irreducible k-points): 12 s on 4 vCPUs (AMD EPYC).", "BoltzTraP2, band interpolation and search for valleys (12 atoms, 12 bands, 568 irreducible k-points): 11 s on 4 vCPUs (AMD EPYC).", "Together these used 1.8 vCPU-hours."]}}